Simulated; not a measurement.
{"material": "Au(111) on Sr₂TiO₄(001) (K₂NiF₄ structure)", "family": "metal films on oxides and halides", "design": {"metal": "Au(111)", "substrate": "Sr2TiO4(001)"}, "interface": "Au(111) on Sr₂TiO₄(001) (K₂NiF₄ structure)", "metal_structure": "fcc", "model": "A clean film on a clean face, at 0 K. It is strained to a common cell with at least six of its atoms to a layer, and never to a smaller one or a multiple of that, even where the two lattices match, so it usually meets the face at many different sites. The work of adhesion is the work to part them, or twice the metal's surface energy if that is less. The contact angle follows from it by the Young–Dupré equation.", "method": "r²SCAN+rVV10 with PAW at 450 eV, in the DFT code. The learned potential PET-MAD searched for the face's reconstruction and the film's placing, and DFT relaxed the lowest that it found, with the ceramic's lower half held and the film's outer layers rigid. There is no dipole correction. Each material's crystal and surface energy, and an insulator's band edges, were calculated once beforehand, and aren't among this design's timed runs.", "check_against_measurements": {"summary": "The work of adhesion was compared with published wetting, mostly read at second hand (Harding 1970, Ogino 1973, Li 1992, Gladkikh 2015, and others). Nearly all is of liquid drops, whose works were divided by 0.78, the median ratio of the liquids' measured tensions to the calculated surface energies. On 46 pairs, changes were 0.73 J/m² off, against 0.84 for predicting none, but changes of substrate alone were no better than predicting none, and Fe, Co and Ni on silica came out about 1 J/m² too low. So the least change is supported only for a change of metal. A single contact angle, fitted to all pairs, does better, at 0.60. Pairs that reacted in the laboratory were left out, though some are allowed here, such as Ti on MgO. The angle was not scored, and the height and the barrier are unchecked. Three pairs that were found later, on Y₂O₃ and BaTiO₃, were missed by 0.4 to 0.6 J/m², and leave those figures nearly as they are. Only 16 of the listed crystals were compared, so the rest are unchecked, as are films of Sb, Bi and compounds.", "properties": {"work of adhesion": {"bar": "missed, with an error in a change of 0.73 J/m² where at most 0.45 was allowed, and 73% of signs right where 80% were needed", "least_change_taken_as_resolved": "0.8 J/m²"}}, "failed": {"a work of adhesion's change between two substrates": "an error in a change of 0.68 J/m², against a bar of 0.45 and 0.60 for predicting no change"}}, "warnings": ["There is no Hubbard U, and no spin unless the metal is a magnet, so electrons that pass to the oxide's cations are poorly described."], "work_of_adhesion_J_per_m2": 0.83, "work_to_part_J_per_m2": 0.83, "work_to_part_before_sides_relax_J_per_m2": 0.95, "work_to_part_by_PET_MAD_J_per_m2": 0.45, "given_back_as_sides_relax_J_per_m2": {"film": 0.07, "ceramic": 0.04}, "contact_angle_degrees": 109, "metal_surface_energy_J_per_m2": 1.22, "ceramic_surface_energy_mean_of_both_faces_J_per_m2": 0.91, "first_layer_above_highest_ceramic_atom_angstrom": 2.59, "first_layer_to_nearest_ceramic_atom": {"Au–O": {"least_angstrom": 2.25, "mean_angstrom": 3.15, "film_atoms": 12, "film_atoms_near_the_least": 1, "near_means_within_angstrom": 0.35}, "Au–Sr": {"least_angstrom": 3.09, "mean_angstrom": 3.31, "film_atoms": 12, "film_atoms_near_the_least": 11, "near_means_within_angstrom": 0.35}, "Au–Ti": {"least_angstrom": 4.46, "mean_angstrom": 4.96, "film_atoms": 12, "film_atoms_near_the_least": 5, "near_means_within_angstrom": 0.35}}, "in_the_top_angstrom_of_a_cell_of_the_bare_face": "1 O and 1 Sr", "area_angstrom2": 90.1, "film_principal_strains": [0.0509, -0.0186], "angle_as_laid_between_film_shortest_in_plane_bond_and_face_shortest_repeat_degrees": 0.0, "k_mesh": [3, 3, 1], "electron_barrier_with_HSE06_edges_eV": 1.84, "ceramic_HSE06_gap_on_its_mesh_eV": 3.54, "barrier_range_over_the_middle_atoms_eV": 0.77, "barrier_definition": "The bulk's HSE06 conduction edge, lined up on the electrostatic potential at the slab's middle atoms, less the slab's r²SCAN+rVV10 Fermi level. The range is the span of those atoms' line-ups. That span is between single sites of a thin, relaxed slab, and isn't the mean's error. In 173 test designs the innermost atoms alone moved the mean by at most about 0.25 eV.", "bulk_HSE06_and_r2SCAN_edges_seconds_on_16_CPUs": 85, "crystals": ["Sr₂TiO₄ is indexed in I4/mmm, with a = 3.875 Å, c = 12.558 Å, as DFT relaxed it. It started from the Crystallography Open Database's entry 1517788, which PET-MAD relaxed first."], "structure_relaxed_by_PET_MAD": {"cell_angstrom": [[3.875, 7.75, 0.0], [-7.75, 7.75, 0.0], [0.0, 0.0, 31.416]], "elements": ["O", "O", "O", "O", "O", "O", "Sr", "Sr", "Sr", "Sr", "Sr", "Sr", "Ti", "Ti", "Ti", "Ti", "Ti", "Ti", "O", "O", "O", "O", "O", "O", "O", "O", "O", "O", "O", "O", "Sr", "Sr", "Sr", "Sr", "Sr", "Sr", "O", "O", "O", "O", "O", "O", "O", "O", "O", "O", "O", "O", "Sr", "Sr", "Sr", "Sr", "Sr", "Sr", "Ti", "Ti", "Ti", "Ti", "Ti", "Ti", "O", "O", "O", "O", "O", "O", "O", "O", "O", "O", "O", "O", "Sr", "Sr", "Sr", "Sr", "Sr", "Sr", "O", "O", "O", "O", "O", "O", "Au", "Au", "Au", "Au", "Au", "Au", "Au", "Au", "Au", "Au", "Au", "Au", "Au", "Au", "Au", "Au", "Au", "Au", "Au", "Au", "Au", "Au", "Au", "Au", "Au", "Au", "Au", "Au", "Au", "Au", "Au", "Au", "Au", "Au", "Au", "Au", "Au", "Au", "Au", "Au", "Au", "Au", "Au", "Au", "Au", "Au", "Au", "Au"], "positions_angstrom": [[-3.874, 3.878, 5.5], [-3.874, 7.753, 5.5], [-3.874, 11.628, 5.5], [0.001, 0.003, 5.5], [0.001, 3.878, 5.5], [0.001, 7.753, 5.5], [-1.941, 5.809, 5.659], [-1.941, 9.684, 5.659], [-1.941, 13.558, 5.659], [-5.816, 9.684, 5.659], [1.934, 5.809, 5.659], [1.934, 9.684, 5.659], [-0.001, 11.623, 7.447], [-3.876, 7.748, 7.447], [-3.876, 11.623, 7.447], [-3.876, 15.498, 7.447], [-0.001, 3.873, 7.447], [-0.001, 7.748, 7.447], [-1.939, 3.872, 7.456], [-1.939, 7.747, 7.456], [-1.939, 11.622, 7.456], [-5.814, 7.747, 7.456], [1.936, 3.872, 7.456], [1.936, 7.747, 7.456], [-3.879, 5.811, 7.457], [-3.879, 9.686, 7.457], [-3.879, 13.561, 7.457], [-0.004, 1.936, 7.457], [-0.004, 5.811, 7.457], [-0.004, 9.686, 7.457], [-1.938, 5.812, 9.307], [-1.938, 9.687, 9.307], [-5.812, 5.812, 9.307], [-5.812, 9.687, 9.307], [1.938, 5.812, 9.307], [-1.938, 1.938, 9.307], [-3.875, 3.875, 9.466], [-3.875, 7.75, 9.466], [-3.875, 11.625, 9.466], [0.0, 0.0, 9.466], [0.0, 3.875, 9.466], [0.0, 7.75, 9.466], [-1.927, 5.816, 11.769], [-1.934, 9.681, 11.768], [-5.813, 5.807, 11.769], [-5.808, 9.693, 11.771], [1.943, 5.804, 11.78], [-1.93, 1.93, 11.764], [-3.878, 3.866, 11.965], [-3.875, 7.752, 11.966], [-3.878, 11.618, 11.968], [0.001, -0.002, 11.967], [0.005, 3.866, 11.967], [-0.002, 7.747, 11.966], [-1.938, 5.807, 13.818], [-1.94, 9.68, 13.828], [-5.814, 5.805, 13.82], [-5.812, 9.681, 13.834], [1.936, 5.807, 13.829], [-1.939, 1.93, 13.821], [-3.871, 5.806, 13.791], [-3.871, 9.682, 13.791], [-3.873, 13.556, 13.799], [0.005, 1.931, 13.795], [0.006, 5.807, 13.797], [0.003, 9.681, 13.79], [-1.932, 3.871, 13.78], [-1.934, 7.744, 13.798], [-1.934, 11.62, 13.792], [-5.809, 7.744, 13.786], [1.941, 3.871, 13.815], [1.942, 7.745, 13.793], [0.007, 11.615, 15.66], [-3.881, 7.726, 15.66], [-3.868, 11.618, 15.666], [3.88, 7.738, 15.656], [-0.024, 3.87, 15.662], [0.001, 7.744, 15.659], [-1.929, 5.798, 15.734], [-1.936, 9.689, 15.736], [-5.809, 5.812, 15.734], [-5.801, 9.669, 15.741], [1.941, 5.828, 15.754], [-1.934, 1.949, 15.726], [-1.641, 16.588, 18.733], [-0.015, 13.983, 18.808], [1.614, 11.41, 18.821], [-4.554, 16.586, 18.8], [-2.917, 13.985, 18.755], [-1.306, 11.41, 18.836], [0.305, 8.842, 18.825], [-5.837, 13.979, 18.678], [-0.324, 19.149, 18.893], [1.286, 16.577, 18.756], [2.878, 13.995, 18.746], [-3.225, 19.147, 18.867], [-1.788, 18.251, 21.221], [-0.185, 15.693, 21.155], [1.433, 13.102, 21.194], [-4.701, 18.259, 21.214], [-3.075, 15.68, 21.155], [-1.487, 13.11, 21.199], [0.151, 10.512, 21.209], [-5.984, 15.66, 21.172], [-4.399, 13.13, 21.176], [-2.745, 10.5, 21.215], [2.72, 15.67, 21.178], [-3.416, 20.872, 21.166], [-1.95, 19.958, 23.548], [-0.335, 17.375, 23.548], [1.28, 14.791, 23.548], [2.894, 12.208, 23.548], [-3.241, 17.375, 23.548], [-1.627, 14.791, 23.548], [-0.012, 12.208, 23.548], [1.602, 9.625, 23.548], [-4.533, 14.791, 23.548], [-2.918, 12.208, 23.548], [-1.304, 9.625, 23.548], [0.311, 7.041, 23.548], [-1.734, 16.514, 25.916], [-0.12, 13.93, 25.916], [1.495, 11.347, 25.916], [-4.641, 16.514, 25.916], [-3.026, 13.93, 25.916], [-1.412, 11.347, 25.916], [0.203, 8.764, 25.916], [-5.932, 13.93, 25.916], [-0.443, 19.097, 25.916], [1.172, 16.514, 25.916], [2.786, 13.93, 25.916], [-3.349, 19.097, 25.916]]}, "structure_relaxed_by_DFT": {"cell_angstrom": [[3.875, 7.75, 0.0], [-7.75, 7.75, 0.0], [0.0, 0.0, 31.416]], "elements": ["O", "O", "O", "O", "O", "O", "Sr", "Sr", "Sr", "Sr", "Sr", "Sr", "Ti", "Ti", "Ti", "Ti", "Ti", "Ti", "O", "O", "O", "O", "O", "O", "O", "O", "O", "O", "O", "O", "Sr", "Sr", "Sr", "Sr", "Sr", "Sr", "O", "O", "O", "O", "O", "O", "O", "O", "O", "O", "O", "O", "Sr", "Sr", "Sr", "Sr", "Sr", "Sr", "Ti", "Ti", "Ti", "Ti", "Ti", "Ti", "O", "O", "O", "O", "O", "O", "O", "O", "O", "O", "O", "O", "Sr", "Sr", "Sr", "Sr", "Sr", "Sr", "O", "O", "O", "O", "O", "O", "Au", "Au", "Au", "Au", "Au", "Au", "Au", "Au", "Au", "Au", "Au", "Au", "Au", "Au", "Au", "Au", "Au", "Au", "Au", "Au", "Au", "Au", "Au", "Au", "Au", "Au", "Au", "Au", "Au", "Au", "Au", "Au", "Au", "Au", "Au", "Au", "Au", "Au", "Au", "Au", "Au", "Au", "Au", "Au", "Au", "Au", "Au", "Au"], "positions_angstrom": [[-3.874, 3.878, 5.5], [-3.874, 7.753, 5.5], [-3.874, 11.628, 5.5], [0.001, 0.003, 5.5], [0.001, 3.878, 5.5], [0.001, 7.753, 5.5], [-1.941, 5.809, 5.659], [-1.941, 9.684, 5.659], [-1.941, 13.558, 5.659], [-5.816, 9.684, 5.659], [1.934, 5.809, 5.659], [1.934, 9.684, 5.659], [-0.001, 11.623, 7.447], [-3.876, 7.748, 7.447], [-3.876, 11.623, 7.447], [-3.876, 15.498, 7.447], [-0.001, 3.873, 7.447], [-0.001, 7.748, 7.447], [-1.939, 3.872, 7.456], [-1.939, 7.747, 7.456], [-1.939, 11.622, 7.456], [-5.814, 7.747, 7.456], [1.936, 3.872, 7.456], [1.936, 7.747, 7.456], [-3.879, 5.811, 7.457], [-3.879, 9.686, 7.457], [-3.879, 13.561, 7.457], [-0.004, 1.936, 7.457], [-0.004, 5.811, 7.457], [-0.004, 9.686, 7.457], [-1.938, 5.812, 9.307], [-1.938, 9.687, 9.307], [-5.812, 5.812, 9.307], [-5.812, 9.687, 9.307], [1.938, 5.812, 9.307], [-1.938, 1.938, 9.307], [-3.875, 3.875, 9.466], [-3.875, 7.75, 9.466], [-3.875, 11.625, 9.466], [0.0, 0.0, 9.466], [0.0, 3.875, 9.466], [0.0, 7.75, 9.466], [-1.92, 5.817, 11.77], [-1.941, 9.69, 11.76], [-5.83, 5.801, 11.773], [-5.817, 9.724, 11.782], [1.94, 5.785, 11.794], [-1.924, 1.923, 11.759], [-3.878, 3.865, 11.923], [-3.866, 7.758, 11.922], [-3.846, 11.592, 11.922], [0.021, 0.033, 11.922], [-0.023, 3.845, 11.922], [-0.026, 7.788, 11.919], [-1.935, 5.815, 13.761], [-1.938, 9.686, 13.794], [-5.812, 5.812, 13.763], [-5.808, 9.685, 13.787], [1.938, 5.814, 13.676], [-1.938, 1.942, 13.786], [-3.874, 5.81, 13.771], [-3.877, 9.693, 13.752], [-3.893, 13.559, 13.778], [0.008, 1.942, 13.769], [0.02, 5.81, 13.774], [-0.001, 9.688, 13.754], [-1.937, 3.876, 13.744], [-1.937, 7.747, 13.749], [-1.934, 11.626, 13.772], [-5.811, 7.751, 13.729], [1.938, 3.889, 13.844], [1.94, 7.734, 13.762], [0.012, 11.629, 15.595], [-3.879, 7.738, 15.578], [-3.864, 11.641, 15.591], [3.876, 7.741, 15.569], [-0.02, 3.896, 15.592], [0.013, 7.739, 15.575], [-1.902, 5.808, 15.707], [-1.956, 9.668, 15.706], [-5.846, 5.834, 15.71], [-5.785, 9.609, 15.742], [1.931, 5.875, 15.885], [-1.939, 1.949, 15.686], [-1.713, 16.633, 18.327], [0.016, 13.978, 18.541], [1.616, 11.374, 18.555], [-4.627, 16.563, 18.512], [-2.825, 13.946, 18.385], [-1.282, 11.41, 18.585], [0.258, 8.826, 18.571], [-5.764, 13.85, 18.126], [-0.297, 19.116, 18.652], [1.263, 16.604, 18.446], [2.865, 13.962, 18.413], [-3.241, 19.106, 18.629], [-1.781, 18.245, 20.88], [-0.214, 15.721, 20.767], [1.428, 13.09, 20.852], [-4.699, 18.238, 20.881], [-3.07, 15.678, 20.747], [-1.522, 13.131, 20.855], [0.156, 10.5, 20.876], [-5.996, 15.628, 20.797], [-4.457, 13.195, 20.745], [-2.732, 10.496, 20.884], [2.689, 15.644, 20.814], [-3.426, 20.896, 20.771], [-1.951, 19.957, 23.134], [-0.336, 17.373, 23.134], [1.278, 14.79, 23.134], [2.893, 12.207, 23.134], [-3.243, 17.373, 23.134], [-1.628, 14.79, 23.134], [-0.014, 12.207, 23.134], [1.601, 9.623, 23.134], [-4.534, 14.79, 23.134], [-2.92, 12.207, 23.134], [-1.305, 9.623, 23.134], [0.309, 7.04, 23.134], [-1.736, 16.512, 25.502], [-0.121, 13.929, 25.502], [1.493, 11.346, 25.502], [-4.642, 16.512, 25.502], [-3.027, 13.929, 25.502], [-1.413, 11.346, 25.502], [0.202, 8.762, 25.502], [-5.934, 13.929, 25.502], [-0.444, 19.096, 25.502], [1.17, 16.512, 25.502], [2.785, 13.929, 25.502], [-3.35, 19.096, 25.502]]}, "run_times": ["search of a film's placings with PET-MAD (132 atoms): 107 s on 16 vCPUs (AMD EPYC).", "r²SCAN+rVV10 relaxation of a slab, 5 runs (48 to 132 atoms): 67 to 1,745 s each on 16 vCPUs (AMD EPYC, Intel Xeon).", "r²SCAN+rVV10 levels of a slab (132 atoms): 171 s on 16 vCPUs (AMD EPYC)."]}